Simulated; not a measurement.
{"title": "Selective deposition: the packing of a layer of C₆H₆ [benzene] on bare Ru(0001)", "series": [{"series": "Selective deposition: a layer of C₆H₆ [benzene] on each surface", "what_changes": "the surface"}, {"series": "Selective deposition: a layer of each inhibitor on bare Ru(0001)", "what_changes": "the inhibitor"}], "layer": "a layer of whole C₆H₆ molecules", "equation": "C₆H₆ → C₆H₆*", "notation": "A star marks what is bound to the surface.", "method": {"slab": "The slab was cut from the bulk crystal, with 4 atomic layers. The lowest 2 are held at the bulk's places. Its pattern was then repeated in a wider cell. For this record DFT relaxed all but the 50 held atoms of the slab's 100 (Ru₁₀₀), in a periodic cell of 13.49 by 13.49 Å at 120° (1.57 nm²) that is 25 Å high.", "dft": "Plane-wave PAW DFT, with a cutoff of 510 eV (around which the plane waves fade out), a 2×2 mesh of k-points shifted from Γ by 0.5 and 0.5 of a step, Gaussian smearing of 0.2 eV and a dipole correction. Each gas is one molecule in a box, at the same cutoff. Structures were converged on r²SCAN+rVV10's own forces, nearly always to 0.04 eV/Å, and to 0.1 unless a doubt says otherwise, by our optimiser, in which a learned potential only chooses the next point. Each energy is then a single point with a search for lower electronic states, magnetic ones included. The values in optB88-vdW, rev-vdW-DF2 and RPBE are such single points on r²SCAN+rVV10's structures, and not those methods' own minima or saddles. RPBE has no dispersion term, so can put a state that dispersion binds, as it does a large adsorbed molecule, far too high.", "form": "Its form is the adsorbed molecule's, with no further reaction. Our rule on r²SCAN+rVV10's rates picked it as the likeliest to last, of the forms that were calculated.", "search": "Molecules were added one at a time, from 477 starts in all, which the potential PET-MAD (PET-MAD-S 1.6, learned from r²SCAN without spin), with D3(BJ) added, relaxed and ranked. The molecules could change their sites, and evenly spaced starts were tried too. The best were also annealed from 450 K with a second learned potential. At each listed coverage DFT took a few steps from the best few of each search, and relaxed the lowest. A lower packing may exist."}, "known_errors": ["This method's transition states missed our check against measurements: r²SCAN+rVV10 put 18 of 19, mostly of small molecules on silicon and metals, lower against the gas than experiments do, and was off by 0.38 eV on average (76% of their mean size, or 3.7 decades in a rate at 250 °C), and rev-vdW-DF2 by 0.30 eV (59%). A second check judged r²SCAN+rVV10's mean errors by pass marks that we fixed beforehand. Its measurements are mostly of small molecules, and its desorptions mostly of weakly bound ones, near 200 K. The 55 free-energy barriers to desorption from metals were 22% off, mostly too high, which passes, but is no better than guessing one value for all (rev-vdW-DF2 was 30% off, mostly too low, and misses). Without Au and Ag r²SCAN+rVV10's error is 32%, which would miss. The 31 on bare oxides and graphite were 18% off, which passes (rev-vdW-DF2 was 29% off, and misses). The 20 prefactors of desorption were 1.5 decades off, mostly too high, which only just passes, but is no better than guessing one value for all. The 16 free-energy barriers to a first reaction on metals were 26% off, mostly too low, which misses (rev-vdW-DF2 was 26% off, mostly too low, and misses). The 14 free-energy barriers to a layer's decomposition on metals were 51% off, mostly too high, which misses, and is no better than guessing one value for all (rev-vdW-DF2 was 50% off, and misses). The worst was four times too high, in a perfect layer that left its fragments no free site, and 3 more layers gave no value. The 10 chances that a precursor reacts at a collision were 4.2 decades off, too high in 8, which misses, and is no better than guessing one value for all (rev-vdW-DF2 was 4.0 decades off, too high in 8, and misses). About half of those references are our estimates from the dose that saturates a face, whereas the calculation is for its best site. The 12 chances that H₂ or CH₄ reacts at a collision with a metal were 1.6 decades off, too high in 12, which passes (rev-vdW-DF2 was 1.0 decades off, too high in 10, and passes). The 43 full layers' densities were 27% off, which misses. On metals the outcome was right for 42 of 43 molecules that react on heating, and 18 of 27 that leave whole, which misses. Another 5 of its slowest cases hadn't ended. No rate was checked for a precursor of Mo, Ru or Hf, on a native oxide, or for any precursor on a layer.", "Of 30 random early layers that were searched again, twice as hard and from another seed, 28 (nine on conductors) were compared in r²SCAN+rVV10, as the other two had since been given another form. The full layer's count changed in 10 (36%), by one molecule in seven and by two in three, so its density is rough. At the same coverage the mean energy of adding moved by 0.05 eV on average (4% of its mean size), either way. The first molecule's moved by over 0.1 eV in five, and by 0.69 eV (32%) at most.", "Every molecule takes one form, that of the first on the clean face, and counts only if it lies about as close to the face as that. Later reactions, such as further bonds to the face or cross-links, are left out, as are the barriers to adding each molecule. The cell holds a whole number of molecules, so the density comes in steps of 0.63 per nm². A real layer has disorder and gaps that so small a cell can't show.", "Energies are electronic ones, extrapolated to no smearing, with no zero-point, thermal or entropy terms and no spin–orbit coupling. They hold for this slab and coverage, and the slab's size wasn't varied for this case.", "These are calculated steps on ideal slabs, and no forecast of whether or where a film grows, even where the methods agree. A rule that we built on such steps called 22 of 50 published cases of selective deposition rightly (44%), where always saying “no selectivity” gets 25."], "coverages": {"about": "An energy of adding is the equation's, for each molecule that was added since the row before, and is negative where that is favourable. Heights are those of each molecule's top atom above the clean face's four highest heavy atoms. The hidden share and the widest opening (a circle's diameter) are of the molecules' van der Waals spheres, seen from straight above. The spacing is the mean distance to the nearest molecule's foot. Charges are Bader's, for each molecule's largest fragment. All but the energies are r²SCAN+rVV10's.", "in_order": [{"molecules": 0, "per_nm2": 0.0, "dipole_e_Å": 0.04, "work_function_eV": 5.14}, {"molecules": 1, "per_nm2": 0.6, "energy_of_adding_eV": {"r²SCAN+rVV10": -2.83, "rev-vdW-DF2": -2.46, "optB88-vdW": -2.21, "RPBE": -0.66}, "bonds_to_the_face": {"C–Ru": {"for_each_molecule": 3.0, "mean_Å": 2.15}}, "heights_Å": [2.6], "spacing_Å": 13.5, "hidden_share": 0.22, "widest_opening_Å": 8.2, "charge_e": -0.37, "dipole_e_Å": 0.63, "work_function_eV": 4.46}, {"molecules": 2, "per_nm2": 1.3, "bonds_to_the_face": {"C–Ru": {"for_each_molecule": 3.0, "mean_Å": 2.14}}, "heights_Å": [2.6, 2.6], "spacing_Å": 7.1, "hidden_share": 0.45, "widest_opening_Å": 6.9, "charge_e": -0.45, "dipole_e_Å": 1.09, "work_function_eV": 3.91}, {"molecules": 3, "per_nm2": 1.9, "bonds_to_the_face": {"C–Ru": {"for_each_molecule": 3.0, "mean_Å": 2.14}}, "heights_Å": [2.6, 2.6, 2.6], "spacing_Å": 7.1, "hidden_share": 0.67, "widest_opening_Å": 4.4, "charge_e": -0.51, "dipole_e_Å": 1.46, "work_function_eV": 3.46}, {"molecules": 4, "per_nm2": 2.5, "is": "the full layer", "bonds_to_the_face": {"C–Ru": {"for_each_molecule": 6.0, "mean_Å": 2.24}}, "heights_Å": [2.6, 2.7, 2.7, 2.7], "spacing_Å": 6.1, "hidden_share": 0.86, "widest_opening_Å": 1.4, "charge_e": -0.59, "dipole_e_Å": 1.42, "work_function_eV": 3.48}]}, "full_layer": {"criterion": "By our own criterion the layer is full once further molecules would each gain over 1.2 eV less than the first, on average. That is, roughly and within bounds of our own, how much more weakly a molecule could bind and still be taken up and stay at 200 °C.", "molecules": 4, "per_nm2": 2.5, "beyond": "The search found no structure in which one more molecule kept this form on the face.", "count_by_each_method_among_the_listed_coverages": {"r²SCAN+rVV10": 4, "rev-vdW-DF2": 4, "optB88-vdW": 4, "RPBE": 4}}, "values": [{"quantity": "the energy of adding the first molecule", "eV": {"r²SCAN+rVV10": -2.83, "rev-vdW-DF2": -2.46, "optB88-vdW": -2.21, "RPBE": -0.66}, "agreement": "The slab's 3 methods with dispersion agree on the sign, and span 0.62 eV, or 22% of r²SCAN+rVV10's value. RPBE, without dispersion, has the same sign as r²SCAN+rVV10."}, {"quantity": "the mean energy of adding a molecule, up to the full layer", "eV": {"r²SCAN+rVV10": -2.35, "rev-vdW-DF2": -2.04, "optB88-vdW": -1.84, "RPBE": -0.12}, "agreement": "The slab's 3 methods with dispersion agree on the sign, and span 0.51 eV, or 22% of r²SCAN+rVV10's value. RPBE, without dispersion, has the same sign as r²SCAN+rVV10."}], "desorption": {"about": "Rates are by transition-state theory, from each named method's energies on r²SCAN+rVV10's structures, with a value for each temperature. The spread is the range of the methods' logarithms. rev-vdW-DF2 and optB88-vdW are close kin, so their agreement shows little. Gases are ideal, with their translation, rigid rotation, symmetry number and spin. Calculated vibrations are r²SCAN+rVV10's harmonic ones, of the whole molecule and of the surface's light atoms that it engages. A small imaginary one counts as real, and any under 50 cm⁻¹ is raised to that. Every site is taken to cover 0.2 nm², to match the calculated one, to ignore its neighbours and to trap each molecule that strikes it while it's empty. Desorption follows from that by detailed balance. “At once” marks a constant over kT/h, about 10¹³ s⁻¹, where this theory fails and no spread is given. Tunnelling, other conformers and a weakly bound molecule's free gliding are left out, so the spread isn't the whole error. These are single steps on an ideal face, and not rates of growth. The rates below, of a molecule alone and from the full layer, both take the vibrations of a lone molecule on the clean face.", "celsius": [150, 250, 350, 450], "log10_per_second_alone": {"r²SCAN+rVV10": [-16.8, -10.4, -6.0, -2.9], "rev-vdW-DF2": [-12.4, -6.8, -3.0, -0.3], "optB88-vdW": [-9.4, -4.4, -1.0, 1.4], "spread": [7.4, 6.0, 5.0, 4.3]}}, "notes": ["On a 3×3 mesh of k-points, r²SCAN+rVV10 moves the first molecule's energy by +0.05 eV (2%).", "On a 3×3 mesh of k-points, r²SCAN+rVV10 moves the full layer's mean energy by +0.02 eV (1%)."], "structure": {"about": "The full layer as r²SCAN+rVV10 relaxed it, in Å, without the hydrogens on carbon. The vacuum lies along +z.", "cell_in_the_plane": [[13.49, 0.0], [-6.74, 11.68]], "molecules": ["C 2.14 9.74 14.42; C 3.44 10.41 14.47; C 4.66 9.68 14.46; C 4.72 8.22 14.43; C 3.41 7.56 14.45; C 2.19 8.28 14.46", "C -0.67 2.80 14.47; C -1.96 3.47 14.43; C -1.89 4.94 14.45; C -0.65 5.64 14.46; C 0.64 4.96 14.42; C 0.57 3.50 14.47", "C -2.76 8.64 14.42; C -3.99 9.43 14.46; C -3.97 10.86 14.47; C -2.74 11.63 14.43; C -1.51 10.84 14.45; C -1.52 9.41 14.46", "C 7.22 5.25 14.51; C 8.16 4.14 14.48; C 7.69 2.80 14.51; C 6.26 2.54 14.48; C 5.33 3.62 14.51; C 5.82 4.99 14.48"], "atoms_of_the_face_that_they_are_bonded_to": "Ru 4.02 0.74 12.36; Ru 10.84 3.11 12.36; Ru 8.14 3.14 12.40; Ru 5.41 3.06 12.40; Ru 0.03 3.06 12.34; Ru 6.70 5.47 12.40; Ru 1.32 5.40 12.34; Ru -1.38 5.49 12.34; Ru 5.38 7.83 12.36; Ru 2.67 7.74 12.34; Ru -2.73 7.83 12.35; Ru 4.08 10.18 12.34; Ru 1.41 10.12 12.35; Ru -1.29 10.12 12.34; Ru -4.11 10.12 12.34"}, "run_times": ["search for a layer's packing with the learned potential PET-MAD and D3(BJ), 5 runs (112 to 160 atoms): 309 to 513 s each on 32 vCPUs (AMD EPYC, Intel Xeon).", "r²SCAN+rVV10 relaxation, with the learned potential PET-MAD choosing the steps, 3 runs (100 to 136 atoms): 84 to 929 s each on 16 vCPUs (AMD EPYC).", "r²SCAN+rVV10 single point, with a search for lower electronic states, 7 runs (100 to 148 atoms): 1,199 to 1,850 s each on 16 vCPUs (AMD EPYC).", "anneals by molecular dynamics, and relaxations with a learned potential, and not DFT, 4 runs (112 to 148 atoms): 123 to 157 s each on one shared H100.", "r²SCAN+rVV10 start of a relaxation, with the learned potential PET-MAD choosing the steps, 19 runs (112 to 148 atoms): 143 to 614 s each on 16 vCPUs (AMD EPYC, Intel Xeon).", "r²SCAN+rVV10 relaxation of a molecule in the DFT code, with the learned potential PET-MAD choosing the steps (12 atoms): 21 s on 8 vCPUs (AMD EPYC).", "r²SCAN+rVV10 single point of a molecule in the DFT code, with a search for lower electronic states (12 atoms): 31 s on 8 vCPUs (AMD EPYC).", "search for a layer's weakest molecule with the learned potential PET-MAD and D3(BJ) (148 atoms): 44 s on 16 vCPUs (AMD EPYC).", "rev-vdW-DF2 single point, with a search for lower electronic states, 6 runs (100 to 148 atoms): 384 to 734 s each on 16 vCPUs (AMD EPYC).", "optB88-vdW single point, with a search for lower electronic states, 6 runs (100 to 148 atoms): 578 to 803 s each on 16 vCPUs (AMD EPYC).", "RPBE single point, with a search for lower electronic states, 6 runs (100 to 148 atoms): 387 to 867 s each on 16 vCPUs (AMD EPYC).", "rev-vdW-DF2 single point of a molecule in the DFT code, with a search for lower electronic states (12 atoms): 31 s on 8 vCPUs (AMD EPYC).", "optB88-vdW single point of a molecule in the DFT code, with a search for lower electronic states (12 atoms): 31 s on 8 vCPUs (AMD EPYC).", "RPBE single point of a molecule in the DFT code, with a search for lower electronic states (12 atoms): 17 s on 8 vCPUs (AMD EPYC).", "r²SCAN+rVV10 single point, with a search for lower electronic states, 3 runs (100 to 148 atoms): 806 to 2,341 s each on 32 vCPUs (AMD EPYC, Intel Xeon)."]}